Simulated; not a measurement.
{"formula": "CrSn(BO3)2", "space_group": "P-1", "property": "band gap and magnetic moments under pressure", "method": {"name": "r²SCAN+U (U = 1 eV on Cr), from cells of slightly less and more volume with the shape and atoms relaxed, at 0 K", "program": "dft", "known_error": "In our tests of r²SCAN on nine mostly stiff crystals without moments, the gap's dE/d ln V was on average 1.0 eV from the measured one and its dE/dP 7 meV per GPa, though a soft crystal's error per GPa can be many times that, and those tests say nothing of a magnet's slopes."}, "notes": ["The slopes leave out spin–orbit coupling, which can change them.", "The remaining notes are on the crystal's structure and ground state.", "In our tests on oxides, the gap in r²SCAN with a U missed measured ones by 0.5 eV on average, and was about as often too wide as too narrow.", "r²SCAN+U can choose the wrong magnetic order, or give one to a crystal that really has none."], "structure": {"cell": {"a": 4.73, "b": 4.745, "c": 5.622, "alpha": 88.69, "beta": 67.62, "gamma": 61.85}, "sites": [["Cr", "1a", 0, 0, 0], ["Sn", "1g", 0, 0.5, 0.5], ["B", "2i", 0.4721, 0.7772, 0.2637], ["O", "2i", 0.1997, 0.0649, 0.2536], ["O", "2i", 0.2283, 0.2331, 0.742], ["O", "2i", 0.45, 0.5008, 0.2734]], "relaxed_in": "r²SCAN+U (U = 1 eV on Cr)", "starting_structure": "a calculated one from the Alexandria database"}, "values": {"gap_slope_with_pressure_meV_per_GPa": -33.8, "gap_slope_with_log_volume_eV": 4.42, "least_direct_gap_slope_with_log_volume_eV": 4.57, "log_moment_slope_with_log_volume": 0.12, "hydrostatic_bulk_modulus_GPa": 131}, "ground_state": {"method": "r²SCAN+U", "program": "dft", "energy_above_hull_meV_per_atom": 82, "band_gap_eV": 1.57, "band_gap_with_spin_orbit_eV": 1.58, "magnetic_order": "antiferromagnetic"}, "notes_on_the_results": {"notes": ["With 2% less and more volume (steps of 0.02 in ln V), and the shape and atoms relaxed, in the same magnetic order, the pressure changes by +2.79 and −2.44 GPa, which is a bulk modulus of 131 GPa. Each 1% of volume changes a by 0.15%, b by 0.20% and c by 0.37%, and the angles too.", "The r²SCAN+U gap changes by −88 meV when squeezed and by +89 meV when stretched, so dE/d ln V is 4.42 eV and dE/dP is −33.8 meV per GPa.", "The least direct gap changes by −91 meV when squeezed and by +92 meV when stretched, so its dE/d ln V is 4.57 eV and its dE/dP is −35.0 meV per GPa.", "The integral of the spin density's size, which is 0.41 μB per atom, changes by −0.24% when squeezed and by +0.24% when stretched, so d ln m/d ln V is 0.12."]}, "run_times": {"this_property": ["r²SCAN+U relaxation in a fixed cell, 11 runs (20 atoms, 200 k-points, spin-polarised): from 22 s (3 steps) to 66 s (5 steps) on 16 vCPUs (AMD EPYC), summing to 7.5 min.", "r²SCAN+U single point with band energies, 3 runs (20 atoms, 200 k-points, bands at 95 k-points, spin-polarised): 24 to 28 s each on 16 vCPUs (AMD EPYC), summing to 79 s.", "Together these used 2.4 vCPU-hours."]}}